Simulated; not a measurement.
{"material": "amorphous SiO₂/largely crystalline HfO₂ with an oxide layer of Nd, at 3.6×10¹⁴ cations/cm²", "family": "thinner and thicker dipole layers between amorphous silica and largely crystalline hafnia", "design": {"dopant": "Nd", "codopant": null, "share": 50, "cations": 4}, "added_cations_1e14_per_cm2": {"Nd": 3.63}, "method": "Learned potentials made this structure. NEP89 quenched the two films, and PET-MAD relaxed them, and then, with every mass set to 25 u, melted the middle of the stack at 5000 K, held it at 3200 K for 4.5 ps, cooled it to 1400 K in 9 ps and then to 100 K, and relaxed it. r²SCAN in our DFT code at 500 eV (PAW, Γ point, dipole correction) then relaxed it for up to 12 steps, towards 0.12 eV/Å. Atoms tagged 0 stayed where the potentials put them, and those tagged 2 moved as one body. The undoped stacks' and crystalline oxides' values were calculated beforehand in our DFT code, with the same PAW files. A threshold shift is the vacuum step of a blank, which is the same stack with a layer of HfO₂, less this stack's. The learned potential is poor for open 4f shells, so it melted La in place of Nd, and only the DFT relaxation tells the two apart. There Nd is trivalent, with its 4f electrons held in the core, so their levels are left out of the gap. The blank's layer has as many cations as this one. What HSE06 adds to the blank is taken from a blank with eight. No cell was tested for whether bonds still join the silica to the hafnia.", "check_against_measurements": "At this dose the method failed its check. With La, Al and Y, mean shifts from the blank were 0.165 V off, where predicting no shift gives 0.166, though the three came out in the measured order. From the stack with no layer, which wasn't the check's zero, they were 0.05 V off. The measured values were interpolated or scaled from other doses, and the other elements and quantities are unchecked at this one. No measured shift was compared for Nd.", "limits": "There is no silicon channel, gate metal or fixed charge, and the layer was put at the interface by hand. The potentials have no explicit long-range electrostatics. PET-MAD's energies favour large dipoles more than r²SCAN's do, so it probably exaggerates differences between layers. The slab's free faces can set its gap. The melt's height is fixed by an assumed volume for each oxide, which the added thickness mostly repeats.", "note": "This is one small glass. Its step scatters from glass to glass by 0.6 to 1.2 V, depending on the layer, so only the mean of many is a prediction. A state's shares are as our DFT code divides it among the atoms, and another division would give other shares.", "caution": "Some of these results are doubtful; see the notes after them.", "zero_of_the_shifts": "The blank only adds HfO₂ to HfO₂, which should shift nothing, yet its vacuum step lies 0.21 ± 0.05 V from that of the stack with no layer, for an unknown cause. So the zero of these shifts is unsure by about that much, and those from the blank were mostly more negative than the measured ones.", "threshold_shift_of_all_cells_V": {"mean": -0.3, "standard_error": 0.073, "cells": 127, "mean_from_the_stack_with_no_layer": -0.086}, "r2SCAN": {"vacuum_step_hafnia_less_silica_eV": -0.3, "slab_gap_eV": 4.156, "highest_filled_state_shares": {"Si": 0.0, "O": 0.95, "Hf": 0.05, "Nd": 0.0}, "lowest_empty_state_shares": {"Si": 0.02, "O": 0.44, "Hf": 0.45, "Nd": 0.09}, "threshold_shift_V": -1.143, "largest_force_left_eV_per_angstrom": 0.099, "dopants": {"Nd": {"effective_coordination_number": 5.05, "oxygen_bond_angstrom": 2.361, "share_of_its_oxygens_on_Si": 0.32, "share_of_its_oxygens_on_Hf": 0.74}}, "Si_O_Si_bridges": 41, "oxygens_on_one_Si": 14, "O_O_bonds": 0}, "structure_from_the_learned_potentials": {"cell_angstrom": [10.5, 10.5, 28.0], "elements": "Si O O O O O O Si O Si O O Si O Si Si O O O O O O O Si O Si Si Si O Si O O Si O Si O O O Si Si O O O O O O Si Si O O O O O O Si Si O O O O O Si Si O O O O Si O Si O Si Hf O O Hf O O Hf Hf Hf O O Hf O O Hf O O O O O O Hf Hf O O Hf O O O O O O O O Hf O O Hf O O Hf Hf O O Hf O O O O O O Hf O Hf O O O Hf O O O Hf Hf Hf Hf O O O O O Hf Hf Nd Nd O O Nd O Nd O O O", "tags": "1110101010101110100110010101011000111110100101100001110011010011010000012111122211122211212122121112111211122212212212112221211112122121212122221111111111", "positions_angstrom": [[8.222, 3.58, 11.816], [3.165, 9.439, 11.673], [4.917, 7.175, 14.887], [4.388, 4.452, 6.171], [2.179, 7.118, 11.7], [7.135, 4.186, 6.104], [10.002, 0.593, 10.542], [8.097, 5.47, 6.479], [7.369, 2.557, 12.674], [2.338, 1.19, 5.915], [6.073, 1.454, 9.918], [5.652, 2.505, 7.548], [5.657, 7.28, 9.73], [7.053, 6.47, 9.962], [10.407, 0.678, 15.991], [0.326, 8.301, 8.54], [8.226, 9.526, 11.634], [5.387, 7.601, 8.149], [7.51, 8.94, 7.082], [4.287, 1.197, 12.038], [2.316, 4.714, 11.155], [2.685, 3.723, 7.883], [7.8, 0.941, 7.673], [0.282, 1.986, 10.858], [9.202, 10.196, 5.527], [4.715, 2.026, 10.644], [0.176, 9.542, 5.858], [4.372, 5.66, 14.58], [9.549, 5.746, 5.778], [4.202, 10.192, 12.683], [7.108, 7.512, 12.841], [5.148, 8.707, 5.887], [6.307, 1.23, 8.32], [0.181, 9.492, 7.472], [1.894, 8.615, 11.123], [3.87, 5.583, 13.0], [9.605, 8.515, 9.609], [4.39, 6.495, 10.42], [7.358, 5.076, 9.217], [5.132, 10.328, 6.143], [1.299, 10.259, 16.21], [1.743, 5.409, 5.943], [5.978, 4.854, 8.385], [5.68, 4.693, 14.654], [0.517, 6.892, 7.75], [3.49, 1.849, 9.582], [3.323, 5.928, 11.486], [0.481, 6.482, 6.176], [0.49, 7.967, 5.39], [2.345, 2.781, 5.458], [3.814, 0.568, 5.598], [5.953, 8.626, 10.571], [1.669, 8.545, 9.506], [9.785, 3.115, 11.476], [2.765, 4.144, 6.313], [6.256, 7.944, 6.818], [7.684, 3.932, 10.29], [5.765, 9.758, 12.799], [8.501, 5.274, 8.055], [4.599, 3.447, 11.372], [6.557, 0.323, 5.48], [7.849, 10.387, 6.411], [6.8, 8.795, 11.967], [0.435, 8.997, 11.767], [1.267, 0.123, 5.286], [0.901, 2.532, 9.461], [5.297, 0.058, 7.769], [2.272, 2.344, 8.628], [1.971, 1.234, 7.499], [5.749, 4.013, 6.994], [7.004, 6.656, 6.199], [9.642, 9.558, 10.893], [10.014, 2.128, 22.279], [1.992, 0.566, 19.015], [3.168, 2.534, 14.413], [2.821, 5.89, 17.687], [9.716, 3.554, 18.48], [3.616, 3.876, 22.706], [2.173, 7.375, 21.184], [4.764, 5.625, 22.272], [6.226, 5.657, 18.486], [9.782, 4.476, 15.433], [9.435, 9.98, 15.505], [10.012, 5.627, 22.288], [6.014, 5.626, 20.687], [6.056, 0.375, 22.653], [0.964, 2.361, 18.606], [2.299, 3.766, 19.109], [8.864, 7.378, 22.714], [4.765, 7.053, 17.707], [8.867, 0.384, 22.714], [1.407, 4.264, 13.536], [8.865, 3.876, 22.709], [4.762, 9.122, 22.278], [1.773, 9.127, 18.201], [0.763, 9.12, 20.702], [6.991, 3.719, 19.028], [2.834, 3.145, 12.504], [1.086, 5.012, 17.116], [0.807, 3.878, 22.652], [7.452, 7.344, 19.022], [1.854, 7.66, 16.59], [7.457, 5.344, 16.98], [3.291, 9.124, 20.89], [9.224, 7.17, 16.681], [4.495, 4.664, 18.086], [4.955, 8.482, 16.418], [8.543, 2.128, 20.89], [0.807, 0.377, 22.652], [7.429, 7.377, 21.18], [2.144, 2.406, 16.921], [3.615, 7.375, 22.705], [10.014, 9.126, 22.289], [9.506, 5.188, 17.188], [8.542, 9.129, 20.903], [3.288, 5.626, 20.889], [3.085, 0.916, 15.768], [0.77, 2.126, 20.697], [7.516, 2.308, 16.446], [9.998, 1.266, 17.478], [0.762, 5.63, 20.7], [3.294, 2.124, 20.896], [6.056, 3.882, 22.652], [1.294, 3.72, 15.424], [3.616, 0.373, 22.708], [8.242, 8.942, 18.119], [7.719, 0.298, 18.902], [3.714, 10.235, 14.221], [1.526, 1.826, 11.874], [7.43, 0.378, 21.186], [2.29, 7.35, 19.036], [8.541, 5.628, 20.899], [6.055, 7.372, 22.648], [0.097, 8.249, 15.733], [7.427, 3.878, 21.18], [8.172, 2.183, 18.203], [4.762, 2.125, 22.285], [10.204, 7.17, 14.132], [6.016, 2.132, 20.702], [4.782, 1.582, 16.502], [0.806, 7.378, 22.662], [6.016, 9.121, 20.695], [2.178, 3.875, 21.18], [2.179, 0.374, 21.181], [4.474, 2.488, 18.614], [0.153, 5.732, 12.394], [8.472, 4.974, 12.639], [0.359, 1.906, 15.057], [6.179, 2.415, 14.641], [3.162, 5.252, 15.612], [7.683, 6.242, 14.537], [3.6, 9.751, 17.145], [6.829, 8.929, 16.701], [10.284, 9.002, 17.991]]}, "structure_after_r2SCAN": {"cell_angstrom": [10.5, 10.5, 28.0], "elements": "Si O O O O O O Si O Si O O Si O Si Si O O O O O O O Si O Si Si Si O Si O O Si O Si O O O Si Si O O O O O O Si Si O O O O O O Si Si O O O O O Si Si O O O O Si O Si O Si Hf O O Hf O O Hf Hf Hf O O Hf O O Hf O O O O O O Hf Hf O O Hf O O O O O O O O Hf O O Hf O O Hf Hf O O Hf O O O O O O Hf O Hf O O O Hf O O O Hf Hf Hf Hf O O O O O Hf Hf Nd Nd O O Nd O Nd O O O", "tags": "1110101010101110100110010101011000111110100101100001110011010011010000012111122211122211212122121112111211122212212212112221211112122121212122221111111111", "positions_angstrom": [[8.185, 3.518, 11.716], [3.259, 9.383, 11.58], [4.64, 7.25, 14.479], [4.388, 4.452, 6.171], [2.105, 7.113, 11.584], [7.135, 4.186, 6.104], [9.97, 0.585, 10.392], [8.097, 5.47, 6.479], [7.274, 2.554, 12.564], [2.338, 1.19, 5.915], [6.091, 1.431, 9.907], [5.652, 2.505, 7.548], [5.685, 7.3, 9.722], [7.052, 6.439, 9.969], [10.239, 0.699, 15.522], [0.326, 8.301, 8.54], [8.289, 9.533, 11.642], [5.387, 7.601, 8.149], [7.51, 8.94, 7.082], [4.315, 1.171, 11.965], [2.246, 4.734, 10.863], [2.685, 3.723, 7.883], [7.8, 0.941, 7.673], [0.256, 1.956, 10.766], [9.202, 10.196, 5.527], [4.732, 2.008, 10.598], [0.176, 9.542, 5.858], [4.257, 5.69, 14.314], [9.549, 5.746, 5.778], [4.266, 10.163, 12.591], [7.066, 7.508, 12.778], [5.148, 8.707, 5.887], [6.307, 1.23, 8.32], [0.181, 9.492, 7.472], [1.928, 8.646, 11.063], [3.736, 5.437, 12.765], [9.634, 8.457, 9.643], [4.372, 6.559, 10.348], [7.35, 5.059, 9.203], [5.132, 10.328, 6.143], [1.14, 10.307, 15.777], [1.743, 5.409, 5.943], [5.978, 4.854, 8.385], [5.597, 4.775, 14.436], [0.517, 6.892, 7.75], [3.484, 1.818, 9.561], [3.238, 5.926, 11.289], [0.481, 6.482, 6.176], [0.49, 7.967, 5.39], [2.345, 2.781, 5.458], [3.814, 0.568, 5.598], [6.035, 8.657, 10.512], [1.691, 8.581, 9.449], [9.748, 3.056, 11.397], [2.765, 4.144, 6.313], [6.256, 7.944, 6.818], [7.673, 3.844, 10.179], [5.836, 9.814, 12.721], [8.501, 5.274, 8.055], [4.598, 3.448, 11.268], [6.557, 0.323, 5.48], [7.849, 10.387, 6.411], [6.854, 8.81, 11.934], [0.523, 9.14, 11.73], [1.267, 0.123, 5.286], [0.869, 2.557, 9.39], [5.297, 0.058, 7.769], [2.272, 2.344, 8.628], [1.971, 1.234, 7.499], [5.749, 4.013, 6.994], [7.004, 6.656, 6.199], [9.68, 9.577, 10.876], [9.839, 2.091, 21.866], [1.801, 0.544, 18.606], [3.244, 2.486, 14.137], [2.697, 5.901, 17.305], [9.528, 3.526, 18.133], [3.441, 3.84, 22.293], [1.999, 7.339, 20.771], [4.59, 5.588, 21.859], [6.044, 5.672, 18.086], [9.567, 4.502, 15.232], [9.323, 9.987, 14.974], [9.837, 5.591, 21.875], [5.839, 5.589, 20.274], [5.881, 0.338, 22.241], [0.77, 2.31, 18.217], [2.142, 3.684, 18.713], [8.689, 7.342, 22.302], [4.633, 7.072, 17.245], [8.693, 0.347, 22.301], [1.295, 4.264, 13.267], [8.69, 3.839, 22.297], [4.588, 9.086, 21.865], [1.583, 9.103, 17.804], [0.589, 9.084, 20.29], [6.765, 3.673, 18.61], [2.786, 3.183, 12.328], [0.916, 5.054, 16.823], [0.632, 3.842, 22.24], [7.314, 7.318, 18.622], [1.666, 7.693, 16.187], [7.349, 5.334, 16.666], [3.117, 9.087, 20.477], [9.05, 7.177, 16.232], [4.321, 4.69, 17.749], [4.782, 8.562, 15.983], [8.368, 2.092, 20.478], [0.633, 0.341, 22.24], [7.254, 7.341, 20.768], [1.893, 2.427, 16.5], [3.441, 7.339, 22.292], [9.84, 9.09, 21.877], [9.381, 5.263, 17.002], [8.367, 9.093, 20.49], [3.113, 5.589, 20.476], [2.963, 0.926, 15.552], [0.596, 2.09, 20.284], [7.342, 2.293, 16.014], [9.809, 1.269, 17.018], [0.587, 5.594, 20.288], [3.12, 2.088, 20.483], [5.882, 3.846, 22.24], [0.994, 3.75, 15.137], [3.442, 0.337, 22.296], [8.06, 8.941, 17.725], [7.55, 0.293, 18.507], [3.779, 10.153, 14.129], [1.513, 1.786, 11.752], [7.255, 0.342, 20.773], [2.131, 7.344, 18.639], [8.366, 5.592, 20.487], [5.881, 7.335, 22.236], [-0.058, 8.264, 15.291], [7.252, 3.842, 20.768], [7.983, 2.164, 17.759], [4.588, 2.089, 21.872], [10.136, 7.074, 13.74], [5.842, 2.095, 20.289], [4.63, 1.585, 16.348], [0.631, 7.341, 22.249], [5.842, 9.085, 20.283], [2.003, 3.839, 20.767], [2.004, 0.338, 20.769], [4.354, 2.557, 18.359], [0.103, 5.675, 12.045], [8.459, 4.953, 12.427], [0.129, 1.97, 14.614], [5.87, 2.484, 14.37], [3.041, 5.256, 15.316], [7.72, 6.086, 14.328], [3.407, 9.732, 16.84], [6.658, 8.966, 16.319], [10.087, 9.016, 17.542]]}, "notes_on_the_results": {"known_limit": "Where our DFT code holds a lanthanide's 4f shell in the core, it uses pslibrary's PAW files with an added f projector. That projector was set by agreement with VASP, so a repeat in VASP isn't wholly independent. "}, "run_times": ["melt and quench of 2 cells with the learned potential PET-MAD, 64 runs (154 atoms): 2,499 to 5,071 s each on 4 vCPUs (AMD EPYC, Intel Xeon).", "r²SCAN relaxation in our DFT code, 127 runs (154 atoms): 107 to 627 s each on 16 vCPUs (AMD EPYC, Intel Xeon).", "HSE06 single point in our DFT code, 4 runs (154 atoms): 523 to 857 s each on 16 vCPUs (AMD EPYC, Intel Xeon)."]}